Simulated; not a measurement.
{"formula": "ErNiAl", "space_group": "P-62m", "property": "electric field gradients and quadrupole couplings", "method": {"name": "r²SCAN", "program": "our DFT code", "known_error": "In our tests on 74 crystals, 83 quadrupole couplings of various elements lay typically 10% from the measured ones, and within 25% four times in five, though small ones can be far off."}, "notes": ["In our tests on five metals of lanthanides with 4f in the core, each relaxed in both codes, our DFT code's and VASP's gradients at atoms other than the lanthanide and Pt differed by up to a quarter, and small ones and their asymmetries by more.", "The remaining notes are on the crystal's structure and ground state.", "A real form can lie above another if it is made at high pressure or temperature. DFT can also misrank two forms, as r²SCAN puts rutile above anatase, and hcp Co above bcc.", "Er is calculated as trivalent, with its 4f electrons held in the core, so their moment and levels are left out. Its PAW file is pslibrary's, regenerated with an added f projector that was set by agreement with VASP."], "caution": "Some of these results are doubtful; see the notes after them.", "structure": {"cell": {"a": 6.933, "c": 3.774}, "sites": [["Er", "3f", 0.4176, 0, 0], ["Ni", "1a", 0, 0, 0], ["Ni", "2d", "1/3", "2/3", 0.5], ["Al", "3g", 0.7636, 0, 0.5]], "relaxed_in": "r²SCAN", "starting_structure": "a calculated one from the Materials Project"}, "values": {"sites": null}, "ground_state": {"method": "r²SCAN", "program": "our DFT code", "energy_above_hull_meV_per_atom": 8, "magnetic_order_without_4f_moments": "none"}, "notes_on_the_results": {"notes": ["The gradients are for atoms at rest. Vzz is the tensor's principal value of largest size, in 10²¹ V/m², and η its asymmetry. C_Q is the size of eQVzz/h, for ²⁷Al, which has spin 5/2 and Q = +146.6 mb (Stone, IAEA, INDC(NDS)-0833, 2021). A site's number counts its element's sites in the structure's order. None is given as a value, since a gradient at Al didn't settle.", "The gradient at Al didn't settle, since its Vzz of about +0.23 changes by 0.08 on a coarser mesh of k-points.", "Vzz at other sites: Er −5.33, Ni1 +1.76, Ni2 +6.81. Vzz at Er is unsure, since the 4f electrons are frozen as a round shell, which leaves out their own gradient. Vzz at Ni1 is unsure, since it changes much with the k-points.", "At another element's site that isn't called unsure, a coarser mesh of k-points may change the gradient by up to a quarter, or by 0.04 × 10²¹ V/m² where it is small.", "The remaining notes are on the crystal's structure and ground state.", "The crystal lies 8 meV per atom above another structure of this formula, one built by analogy with a form of ErNiGa, in space group Pnma."]}, "run_times": {"this_property": ["Our DFT code, r²SCAN single point with electric field gradients (9 atoms, 3,168 k-points): 26 s on 16 vCPUs (AMD EPYC).", "Our DFT code, r²SCAN single point with electric field gradients (9 atoms, 1,377 k-points): 32 s on 4 vCPUs (AMD EPYC).", "Together these used 9.1 vCPU-minutes."]}}